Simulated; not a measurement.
{"material": "amorphous Ni₆₆Hf₂₈Si₆", "nominal_atomic_percent": {"Hf": 28.0, "Ni": 66.0, "Si": 6.0}, "how_its_cells_were_made": "The learned potential PET-MAD-S 1.6 cooled 6 melts of about 100 atoms (starting temperature 2200 to 2600 K) at 24 to 29 K/ps, with its pressure corrected to DFT's, to 45% of their starting temperature, and then to 300 K in a few ps. VASP, in r²SCAN at one k-point, without spin, then relaxed each glass's atoms and volume at 0 K. So fast a quench leaves more disorder than a real glass has, and the composition may really crystallise or unmix.", "cell": "Number 6 of 6. One cell's values scatter about the glass's.", "atoms_in_the_cell": {"Hf": 28, "Ni": 66, "Si": 6}, "structure": {"method": "A learned potential's quench, relaxed in r²SCAN by VASP.", "cubic_cell_side_angstrom": 11.024, "positions_angstrom": {"Hf": [[9.01, 0.22, 4.52], [6.64, 6.32, 10.61], [2.77, 1.23, 7.19], [0.48, 5.1, 1.04], [5.5, 8.48, 6.99], [5.42, 1.45, 9.53], [2.08, 8.53, 3.92], [2.89, 6.42, 7.67], [1.67, 4.09, 9.3], [7.9, 2.82, 6.25], [9.86, 6.74, 9.65], [5.61, 5.08, 6.29], [9.58, 7.94, 4.63], [10.45, 4.91, 5.47], [3.62, 5.88, 0.41], [0.25, 9.95, 6.5], [10.93, 1.66, 8.56], [3.26, 1.1, 1.18], [2.4, 2.79, 4.22], [6.43, 10.15, 2.22], [10.36, 7.85, 1.67], [2.97, 9.07, 10.67], [9.41, 10.06, 9.34], [4.69, 0.68, 4.19], [7.39, 7.18, 2.57], [7.31, 3.9, 2.84], [0.1, 1.33, 2.26], [7.79, 2.83, 11.02]], "Ni": [[4.54, 5.16, 9.25], [4.59, 7.6, 9.36], [0.93, 7.37, 5.95], [1.52, 6.62, 10.09], [6.42, 6.27, 8.18], [4.68, 10.77, 6.53], [5.87, 6.95, 4.51], [0.39, 8.77, 10.56], [1.32, 9.9, 1.55], [9.11, 0.46, 7.11], [1.05, 2.51, 0.15], [4.18, 7.37, 2.85], [9.97, 3.93, 7.91], [6.87, 10.7, 8.2], [7.84, 8.17, 8.61], [3.66, 7.02, 5.36], [2.56, 10.65, 5.38], [8.22, 4.72, 9.33], [2.02, 5.23, 5.24], [7.89, 5.26, 4.93], [7.57, 7.3, 6.19], [2.66, 1.22, 9.68], [2.19, 0.22, 3.27], [7.14, 9.14, 4.6], [8.51, 1.04, 1.95], [1.3, 3.53, 6.89], [7.04, 1.5, 3.69], [0.01, 9.95, 3.61], [5.48, 3.07, 4.62], [6.87, 0.3, 5.88], [4.3, 5.02, 4.01], [9.85, 1.39, 10.84], [0.6, 0.99, 4.82], [8.84, 5.54, 0.67], [1.49, 10.37, 8.69], [9.42, 5.56, 3.0], [3.53, 3.24, 10.78], [0.5, 6.48, 3.62], [9.37, 2.77, 3.92], [1.87, 7.45, 1.48], [9.66, 3.38, 1.62], [5.65, 3.95, 0.28], [9.83, 7.64, 7.17], [0.42, 5.81, 7.78], [2.46, 3.69, 1.84], [5.35, 8.12, 0.84], [4.16, 10.24, 8.8], [6.31, 3.68, 8.57], [8.12, 8.48, 0.22], [5.55, 5.61, 2.03], [4.59, 9.19, 4.58], [7.54, 0.13, 10.87], [8.75, 9.47, 2.63], [5.03, 10.58, 0.19], [5.45, 2.01, 6.85], [0.42, 3.91, 3.32], [10.17, 3.81, 10.28], [3.89, 3.13, 8.39], [9.96, 10.31, 0.88], [5.94, 1.61, 1.41], [3.78, 9.71, 2.2], [8.16, 1.84, 8.78], [0.88, 8.12, 8.29], [10.42, 2.32, 6.1], [3.61, 3.64, 6.16], [2.85, 8.97, 7.0]], "Si": [[4.66, 3.29, 2.35], [0.85, 0.13, 10.74], [2.47, 5.73, 3.01], [6.26, 9.22, 9.89], [8.27, 9.45, 6.68], [8.43, 5.58, 7.27]]}}, "density": {"method": "The volume that VASP's r²SCAN gave after the learned potential's quench.", "known_error": "Against 31 measured amorphous metals it was 3% high on average, and its root-mean-square error in a change was 9%.", "g_per_cm3": 11.2}, "resistivity": {"method": "Calculated by the Kubo–Greenwood formula, in r²SCAN without spin, by our plane-wave PAW DFT code, at 500 eV on a shifted 3×3×3 mesh. The formula's delta function is broadened to a half-width of 0.1 eV at 1/e of its height. The conductivity is averaged over the axes. The structure is VASP's relaxed one, with no thermal motion, so the temperature enters only by the Fermi function. Spin–orbit coupling, localisation beyond the cell, and a real sample's impurities, voids and surfaces are left out.", "known_error": "It narrowly missed our bar on 93 measured amorphous metals with under 40% of Mn, Fe and Co. It was about 10% low on average, and the root-mean-square error of the logarithm was 26% (32% among films), against 53% for one constant. By a split made afterwards, the 71 that are based on transition metals give 21% against 28%, with 83% of clearly different pairs in the right order, where our bar is 85%. All ten that measure over 300 µΩ cm came out at 0.4 to 0.7 of that. Only one of the 93 held nitrogen, and none was a boride or phosphide of an early transition metal.", "at_300_k_microohm_cm": 157.0, "at_other_broadenings_microohm_cm": {"0.05 eV": 159.0, "0.2 eV": 158.0, "0.4 eV": 160.0}, "notes_on_the_results": {"cautions": ["Among the checked alloys that were calculated at 100 to 200 µΩ cm, one constant did as well as this method (22%), so a small difference from another such alloy may not be real."]}}, "density_of_states": {"method": "Our sums over the same levels, in r²SCAN without spin, by our plane-wave PAW DFT code, each broadened by exp(−x²/s²) with s = 0.15 eV, and counting both spins.", "known_error": "It wasn't checked against measurements. A measured Sommerfeld coefficient is larger than the bare one, by the electrons' coupling to vibrations and spins.", "at_the_fermi_level_per_ev_and_atom": 0.67}, "run_times": ["r²SCAN ground state and Kubo–Greenwood sums in our DFT code (100 atoms): 368 s on 16 vCPUs (AMD EPYC)."]}